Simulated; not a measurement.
{"formula": "SrTe", "space_group": "Fm-3m", "property": "point defect", "of": {"defect": "Sb on Te's site"}, "method": {"name": "DD-RSH-CAM supercell at one k-point, with the atoms held where r²SCAN+rVV10 left them after a search in PBEsol, and corrected for its size", "program": "VASP 6.6.1, with our DFT code for the band gap and the permittivities, and pydefect 0.10.1 for the correction", "known_error": "Four deep acceptors' levels were 0.4 to 1.2 eV deeper than measured."}, "notes": ["Charges from +3 to −1 were calculated, in a supercell of 54 atoms whose images lie 14.1 Å apart. There, at one mean-value k-point, away from Γ, VASP relaxed 18 defect structures with PBEsol, and then, with r²SCAN+rVV10, the best at each charge that the defect held. A relaxation stops, often at its first step in the second functional, once it is predicted to gain under 4 meV more in the first or 8 meV in the second, and that gain is counted. One that runs out of steps may have up to 50 meV left. The size correction (after Kumagai and Oba) uses a static permittivity of 10.2.", "Each charge's spin was chosen at a k-point that splits degenerate levels, and in PBEsol unless another came close there, so a higher one may be the true one. Only the nearest neighbours are listed, so longer bonds may be left out.", "The remaining notes are on the crystal's structure and ground state.", "The gap in r²SCAN+rVV10 is typically 20 to 30% too narrow, by our tests.", "With spin–orbit coupling a gap in r²SCAN+rVV10 is usually too narrow, so it needn't be nearer the real one than the gap without."], "caution": "Some of these results are doubtful; see the notes after them.", "structure": {"cell": {"a": 6.666}, "sites": [["Sr", "4a", 0, 0, 0], ["Te", "4b", 0.5, 0.5, 0.5]], "relaxed_in": "r²SCAN+rVV10", "starting_structure": "a calculated one from the Materials Project"}, "values": {"host_band_gap_eV": 2.91, "stable_charges": [3, 1, 0, -1], "further_charges_may_be_stable": true, "transition_levels": [{"charges": "+3/+1", "above_valence_band_eV": 0.15, "below_conduction_band_eV": 2.76}, {"charges": "+1/0", "above_valence_band_eV": 0.36, "below_conduction_band_eV": 2.55}, {"charges": "0/-1", "above_valence_band_eV": 1.02, "below_conduction_band_eV": 1.89}]}, "ground_state": {"method": "r²SCAN+rVV10", "program": "our DFT code", "energy_above_hull_meV_per_atom": 0, "magnetic_order": "none"}, "notes_on_the_results": {"notes": ["VASP then ran DD-RSH-CAM on five of the defect's structures and on the perfect cell, with the atoms held. Those are the states that were stable in r²SCAN or might become so, and the hybrid hasn't tested any other charge. The valence-band top is the perfect cell's highest level, moved by r²SCAN's step from its k-point to the true top, and the gap of 2.9 eV is DD-RSH-CAM's by our DFT code. These values leave out spin–orbit coupling, which narrows the ground state's gap by 0.27 eV. DD-RSH-CAM's share of exact exchange falls from 100% at short range to 19% at long range, which is the inverse of the crystal's electronic permittivity, and is half way between at 0.4 Å.", "As the Fermi level rises through the gap, the defect's charge goes from +3 to +1, then 0, then −1. (+3/+1) lies 0.15 eV above the valence-band top and 2.76 eV below the conduction-band bottom. It takes more than one electron at once, but there the charge +2 lies 0.09 eV higher, so near that a negative U isn't shown. (+1/0) lies 0.36 eV above the valence-band top and 2.55 eV below the conduction-band bottom. (0/−1) lies 1.02 eV above the valence-band top and 1.89 eV below the conduction-band bottom.", "Counting from the valence-band top, the study from r²SCAN+rVV10's energies, in HSE06's gap of 2.4 eV, has (+1/0) at 0.28 eV; (0/−1) at 0.92 eV. That puts (+1/0) 2.17 eV and (0/−1) 1.53 eV below HSE06's conduction-band bottom.", "At a charge of −1, it has 6 Sr at 3.25 Å, where Te had 6 Sr at 3.33 Å. At a charge of 0, with one unpaired electron and 71% of the atoms' spin on one Sb, it has 6 Sr at 3.35 Å, where Te had 6 Sr at 3.33 Å. At a charge of +1, with two unpaired electrons and 64% of the atoms' spin on one Sb, it has 6 Sr at 3.45 Å, where Te had 6 Sr at 3.33 Å. At a charge of +3, it has 2 Te at 2.88 Å and 3 Sr at 3.05 to 3.37 Å, where Te had 6 Sr at 3.33 Å (of which 3 Sr are now 4.50 to 5.03 Å away), and lies 1.8 Å off the site, and one Sr atom has moved 0.9 Å away from the defect's site.", "That near the valence-band top, and at so high a charge, (+3/+1) may not lie in the gap at all, given the error of the correction for the cell's size."]}, "run_times": {"this_property": ["Our DFT code, r²SCAN DFPT permittivity and Born charges with their ground state (2 atoms, 6×6×6 k-mesh, further k-points of its own for the field's response): 11 s on 4 vCPUs (AMD EPYC).", "Our DFT code, RPA@r²SCAN dielectric matrix at one q-point with its ground state (2 atoms, 2×2×2 k-mesh, 665 empty bands, 150 eV screening cutoff): 8 s on 4 vCPUs (AMD EPYC).", "Our DFT code, DD-RSH-CAM single point (2 atoms, 5×5×5 k-mesh): 8 s on 16 vCPUs (AMD EPYC).", "Our DFT code, DD-RSH-CAM's screened stand-in single point with band energies (2 atoms, 5×5×5 k-mesh, bands at 1 k-point): 10 s on 16 vCPUs (AMD EPYC).", "Our DFT code, r²SCAN single point, 2 runs (2 atoms): 5 s (8×8×8 k-mesh) and 6 s (5×5×5 k-mesh) on 4 vCPUs (AMD EPYC).", "Our DFT code, r²SCAN single point with band energies, 4 runs (2 atoms): from 4 s (5×5×5 k-mesh, bands at 6 k-points) to 6 s (5×5×5 k-mesh, bands at 12 k-points) on 4 vCPUs (AMD EPYC), summing to 21 s.", "Our DFT code, HSE06 single point with band energies (2 atoms, 5×5×5 k-mesh, bands at 1 k-point): 5 s on 16 vCPUs (AMD EPYC).", "Our DFT code, r²SCAN DFPT Γ-point phonons, permittivity and Born charges with their ground state (2 atoms, 6×6×6 k-mesh, further k-points of its own for the field's response): 11 s on 4 vCPUs (AMD EPYC).", "pydefect, finite-size charge corrections, 24 runs: 2 to 4 s each on 4 vCPUs (AMD EPYC), summing to 69 s.", "Its runs, timed or not, include those on the perfect crystal, and the semilocal search for the defect's structures."]}}